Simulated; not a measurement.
{"formula": "FePt6Ga", "space_group": "P4/mmm", "property": "altermagnetism and spin splitting", "method": {"name": "r²SCAN", "program": "dft", "known_error": "Its classing of a given order agreed with a second analysis for all 137 antiferromagnets in our tests, so it is as sure as the calculated order and structure."}, "notes": ["In the calculated order, spins are opposed in half of the Fe–Fe pairs at 3.89 Å and in all at 5.50 Å. The real crystal's pattern can be another.", "The values leave out spin–orbit coupling.", "The remaining notes are on the crystal's structure and ground state.", "r²SCAN puts the magnetic metals Cr, Fe and Co too low in energy beside many of their compounds, so one that has been made can seem unstable, most of all where that element is among its competing phases.", "r²SCAN can give a metal moments that are too large, or that the real one lacks, and can choose the wrong order."], "values": {"is_altermagnet": false, "largest_spin_moment_within_a_sphere_μB": 3.64}, "structure": {"cell": {"a": 3.892, "c": 7.816}, "sites": [["Fe", "1a", 0, 0, 0], ["Pt", "1c", 0.5, 0.5, 0], ["Pt", "1d", 0.5, 0.5, 0.5], ["Pt", "4i", 0, 0.5, 0.2472], ["Ga", "1b", 0, 0, 0.5]], "relaxed_in": "r²SCAN", "starting_structure": "a calculated one from the Alexandria database"}, "ground_state": {"method": "r²SCAN", "program": "dft", "energy_above_hull_meV_per_atom": 9, "magnetic_order": "antiferromagnetic"}, "notes_on_the_results": {"notes": ["It isn't an altermagnet, since a translation takes one spin's atoms to the other's, which makes the two spins' bands the same at every k-point. None of the orders that were searched is one."]}}